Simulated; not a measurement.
{"formula": "La2CuAlS5", "space_group": "Cmc2_1", "property": "Bader charges", "method": {"name": "r²SCAN, with Bader's analysis of the density", "program": "our DFT code", "known_error": "In our tests on over 100 crystals, our DFT code's and VASP's mean charges of an element differed by 0.01 e in the median, and by about 0.3 e at most, in perchlorates, where our DFT code's match a calculation with all the electrons."}, "notes": ["Sites are numbered by element in the order of the structure's list, and are given only where an element's atoms differ by 0.05 e or more.", "A Bader charge is not an oxidation state: in a salt it's usually smaller, and in an alloy it also counts how the atoms share the space.", "Our own script averages the atoms' charges, and gives any maximum of the density on a bond between two like atoms of a non-metal or metalloid to those atoms.", "The remaining notes are on the crystal's structure and ground state.", "r²SCAN puts Cu's and Ag's filled d levels too high, so such a compound's gap is typically 0.6 to 1.1 eV too narrow, and can close."], "values": {"mean_charges_e": {"La": 1.91, "Cu": 0.45, "Al": 2.34, "S": -1.32}, "charges_of_unlike_sites_e": {"S1": -1.49, "S2": -1.37, "S3": -1.21, "S4": -1.19, "S5": -1.36}, "mean_basin_volumes_Å3": {"La": 20.3, "Cu": 13.3, "Al": 5.2, "S": 26.4}}, "structure": {"cell": {"a": 3.991, "b": 17.136, "c": 11.165}, "sites": [["La", "4a", 0, 0.1146, 0], ["La", "4a", 0, 0.12, 0.3807], ["Cu", "4a", 0, 0.2436, 0.5925], ["Al", "4a", 0, 0.4058, 0.2127], ["S", "4a", 0, 0.0414, 0.6376], ["S", "4a", 0, 0.3057, 0.3497], ["S", "4a", 0, 0.3107, 0.0467], ["S", "4a", 0, 0.3573, 0.6876], ["S", "4a", 0, 0.4915, 0.3892]], "relaxed_in": "r²SCAN", "starting_structure": "a calculated one from the Alexandria database"}, "ground_state": {"method": "r²SCAN", "program": "our DFT code", "energy_above_hull_meV_per_atom": 41, "magnetic_order": "none"}, "run_times": {"this_property": ["Our DFT code, r²SCAN single point with Bader charges (18 atoms, 120 k-points): 79 s on 4 vCPUs (AMD EPYC)."]}}